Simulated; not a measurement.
{"formula": "MgGaMoO4", "space_group": "Imma", "property": "refractive index and optical absorption", "method": {"name": "r²SCAN+U by independent particles, moved to HSE06's gap, without excitons, local fields, phonons or spin–orbit coupling", "program": "dft", "known_error": "We have no test on magnets, and in our tests on 54 other crystals with direct gaps over 1.2 eV, it missed the refractive index measured below the gap by 3% on average."}, "notes": ["In a magnet one shift for all transitions is crude, and those within an ion's own shell, which colour many such crystals, are missing.", "The onsets share the error of HSE06's gap. In our one test on a magnet of a 4d or 5d metal HSE06's gap was about 2 eV wider than the measured one, and in 44 magnetic insulators of 3d metals it missed by 0.7 eV on average.", "The remaining notes are on the crystal's structure and ground state.", "The gap in r²SCAN+U may be too narrow, but a U on Mo or W can also open a gap in a crystal that is really a metal.", "r²SCAN+U can choose the wrong magnetic order, or give one to a crystal that really has none."], "caution": "Some of these results are doubtful; see the notes after them.", "values": {"refractive_index_at_long_wavelengths": 2.07, "electronic_permittivity": 4.28, "refractive_index_at_589_nm": 2.13, "refractive_index_at_589_nm_by_polarisation": {"along a": 2.22, "along b": 2.09, "along c": 2.1}, "birefringence_at_long_wavelengths": 0.106, "birefringence_at_589_nm": 0.131, "abbe_number": 20, "onset_of_direct_absorption_at_1_per_μm_eV": 3.34, "onset_above_band_gap_eV": 0.49, "onset_of_direct_absorption_at_10_per_μm_eV": 4.06, "direct_absorption_at_589_nm_per_μm": 0, "efficiency_of_an_ideal_solar_cell_0.5_μm_thick_by_direct_absorption_percent": 1.9}, "structure": {"cell": {"a": 5.904, "b": 6.056, "c": 8.593}, "sites": [["Mg", "4a", 0, 0, 0], ["Ga", "4e", 0, 0.25, 0.62], ["Mo", "4c", 0.25, 0.25, 0.25], ["O", "8h", 0, 0.004, 0.7541], ["O", "8i", 0.2413, 0.25, 0.0038]], "relaxed_in": "r²SCAN+U (U = 2.7 eV on Mo)", "starting_structure": "a calculated one from the Alexandria database"}, "ground_state": {"method": "r²SCAN+U", "program": "dft", "energy_above_hull_meV_per_atom": 0, "magnetic_order": "antiferromagnetic"}, "notes_on_the_results": {"notes": ["Every transition is moved down by 0.14 eV, which makes the least direct gap 2.93 eV, as in HSE06. The band gap in HSE06 is 2.85 eV, and without phonons nothing is absorbed between the two.", "The transition across r²SCAN+U's least direct gap is forbidden or nearly so: its Kane energy 2|p|²/m is under 0.01 eV. The first transition at that point whose mean Kane energy is 1 eV or more lies 1.52 eV higher.", "Direct absorption that is under 1 per μm, but can still matter in a thick piece, begins at the least direct gap of 2.93 eV.", "Some polarisation reaches 1 per μm at 3.29 eV, and at 3.55 eV all of them do, a spread of 0.27 eV. By axis, it is first reached at 3.55 eV along a, 3.29 eV along b and 3.39 eV along c.", "Up to 10 eV, the mean ε₂, smoothed by 0.1 eV, has peaks of 2.4 at 4.3 eV and 5.0 at 8.1 eV.", "Sunlight (AM1.5G) offers 2.8 mA/cm² above the band gap of 2.85 eV, of which a film 500 nm thick on a mirror, with no reflection at its front, absorbs 0.8 by direct transitions. With only the radiative loss of a perfect absorber with that gap, a film's efficiency would be 1.9%.", "HSE06 can hold up moments and open a false gap in a compound of a 4d or 5d metal that is really a metal, as many ruthenates and molybdates are.", "The remaining notes are on the crystal's structure and ground state.", "A U works against bonds between atoms of Mo or W, and favours moments in their place. In this crystal, atoms of Mo or W have moments, and their polyhedra share edges or faces. Not all such neighbours really bond. But if these do, their moments, their couplings and the gap may be false, and a form with shorter bonds may be more stable. An oxide may also seem much more stable than it is: of 36 with such moments, the U lowered the energy above the hull in 28, and by over 100 meV per atom in 11."]}, "run_times": {"this_property": ["HSE06 single point with band energies (28 atoms, 24 k-points, bands at 4 k-points, spin-polarised): 44 s on 16 vCPUs (AMD EPYC).", "PBEsol+U single point (28 atoms, 15 k-points, spin-polarised): 12 s on 4 vCPUs (AMD EPYC).", "HSE06 single point (28 atoms, 24 k-points, spin-polarised): 29 s on 16 vCPUs (AMD EPYC).", "r²SCAN+U single point with independent-particle optics (28 atoms, 120 k-points, 60-point k-mesh for the optics, 214 bands, k·p interpolation between the k-points, spin-polarised): 68 s on 16 vCPUs (AMD EPYC).", "r²SCAN+U single point with independent-particle optics (28 atoms, 120 k-points, 1 k-point for the optics, 61 empty bands, spin-polarised): 57 s on 16 vCPUs (AMD EPYC).", "Together these used 54 vCPU-minutes."]}}